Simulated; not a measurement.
{"formula": "Zr2CoPTe", "space_group": "P6_3/mmc", "property": "relaxed structure and formation energy", "method": {"name": "r²SCAN", "program": "dft", "known_error": "On magnetic metals in our tests, it missed measured formation enthalpies by 0.08 eV per atom and volumes by 2% on average. Its competing phases and elements may have used any of our builds. Put on one zero, their energies agreed within 0.13 meV per atom in nine of ten, but about one magnetic run in fifty ended in another state."}, "notes": ["A learned potential took the relaxation's first steps, and DFT finished it. No distortion of lower symmetry was looked for, except any that an order of spins or orbitals brings, so the crystal may be unstable against one.", "The values with spin–orbit coupling rest on a further run, with no atom moved and the spins started along c. All the others leave it out.", "The hull is built from a list of measured and predicted phases of these elements, in the same method. Most of those were relaxed by a learned potential and then loosely by DFT, which in a few left the potential's cell as it was.", "In our tests the cohesive energies of 22 transition metals missed by 0.4 eV per atom on average, and a compound carries its elements' errors in proportion.", "The states at the Fermi level are averaged over about 0.1 eV.", "Our list of phases has no other structure of this formula, so none was compared.", "r²SCAN can give a metal moments that are too large, or that the real one lacks, and can choose the wrong order."], "structure": {"cell": {"a": 3.794, "c": 15.02}, "sites": [["Zr", "4f", "1/3", "2/3", 0.639], ["Co", "2b", 0, 0, 0.25], ["P", "2c", "1/3", "2/3", 0.25], ["Te", "2a", 0, 0, 0]], "relaxed_in": "r²SCAN", "before_relaxation": {"source": "a calculated one, made by putting other elements into a structure from the Materials Project or the Crystallography Open Database and relaxing it with the learned potential PET-OMat", "space_group": "P6_3/mmc", "cell": {"a": 3.796, "c": 15.076}, "sites": [["Zr", "4f", "1/3", "2/3", 0.6385], ["Co", "2b", 0, 0, 0.25], ["P", "2c", "1/3", "2/3", 0.25], ["Te", "2a", 0, 0, 0]]}}, "values": {"formation_energy_eV_per_atom": -1.063, "energy_above_hull_meV_per_atom": 43, "cohesive_energy_eV_per_atom": 5.42, "band_gap_eV": 0.0, "states_at_fermi_level_per_eV_per_atom": 0.36, "unenhanced_sommerfeld_coefficient_mJ_per_K2_per_mol_of_atoms": 0.85, "density_g_per_cm3": 7.1, "volume_Å3_per_atom": 18.72, "magnetic_order": "antiferromagnetic", "kind_of_order_is_decided_in_this_method": true, "net_moment_μB_per_formula_unit": 0.0, "formation_energy_with_spin_orbit_eV_per_atom": -1.06, "band_gap_with_spin_orbit_eV": 0.0, "states_at_fermi_level_with_spin_orbit_per_eV_per_atom": 0.36, "dimensions_of_bonding": 3, "is_polar": false, "nearest_neighbours_Å": {"Co–P": 2.19, "Zr–Co": 2.75, "Zr–Te": 3.03}, "neighbours": {"Zr": "3 Co at 2.75 Å, 3 P at 2.75 Å, 3 Te at 3.03 Å and 7 Zr (1 at 3.33 and 6 at 3.79 Å) [ZrP₃Te₃ octahedron, angles 78 to 97°]", "Co": "3 P at 2.19 Å and 6 Zr at 2.75 Å [CoP₃ trigonal plane]", "P": "3 Co at 2.19 Å and 6 Zr at 2.75 Å", "Te": "6 Zr at 3.03 Å"}, "shortest_distances_of_other_pairs_Å": {"Co–Co": 3.79}, "lowest_mixture_of_other_formulas": [{"formula": "Zr2PTe", "space_group": "P6_3/mmc", "share_of_atoms": 0.332, "formation_energy_eV_per_atom": -1.374, "structure_is_by_analogy": true}, {"formula": "ZrCoP", "space_group": "Pnma", "share_of_atoms": 0.263, "formation_energy_eV_per_atom": -1.141, "structure_is_from": "the Materials Project"}, {"formula": "Zr4PTe4", "space_group": "C2/m", "share_of_atoms": 0.263, "formation_energy_eV_per_atom": -1.223, "structure_is_by_analogy": true}, {"formula": "Zr6Co23", "space_group": "Fm-3m", "share_of_atoms": 0.141, "formation_energy_eV_per_atom": -0.195, "structure_is_from": "the Materials Project"}], "energy_above_that_mixture_meV_per_atom": 43}, "notes_on_the_results": {"notes": ["Through its 3 P and 3 Te, Zr shares a face with 1 Zr, edges with 9 Zr and 3 Co, and corners with 9 Zr (Zr–P/Te–Zr 133 to 180°) and 3 Co. Through its 3 P, Co shares edges with 6 Zr, and corners with 6 Zr and 6 Co (Co–P–Co 120°).", "The formation energy is relative to ω-Zr (lower in r²SCAN than its usual form), ferromagnetic fcc Co (lower in r²SCAN than its usual form), black P (measured enthalpies usually start from red P or else from white P, which lies higher) and trigonal Te."]}, "run_times": {"relaxation_and_ground_state": ["r²SCAN single point, 9 runs (10 atoms): from 11 s (243 k-points, light settings) to 22 s (432 k-points, spin-polarised, light settings) on 4 vCPUs (AMD EPYC), summing to 2.7 min.", "r²SCAN single point, 9 runs (spin-polarised): from 12 s (20 atoms, 162 k-points, light settings) to 80 s (40 atoms, 144 k-points, light settings) on 16 vCPUs, summing to 5.2 min.", "r²SCAN relaxation (10 atoms, 300 k-points, spin-polarised, 6 steps): 21 s on 16 vCPUs (AMD EPYC).", "r²SCAN single point with band energies (10 atoms, 676 k-points, bands at 123 k-points, spin-polarised): 33 s on 16 vCPUs (AMD EPYC).", "r²SCAN single point with density of states (10 atoms, 128 k-points, 1,024-point k-mesh for the density of states, spin-polarised): 23 s on 16 vCPUs (AMD EPYC).", "r²SCAN+SOC single point with density of states (10 atoms, 128 k-points, 1,024-point k-mesh for the density of states): 39 s on 16 vCPUs (AMD EPYC).", "Together these used 2.1 vCPU-hours."]}}